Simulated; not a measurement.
{"material": "amorphous Ge₄₁Te₅₉", "family": "selector and phase-change alloys", "design": {"base": "Te", "second": "Ge", "second_percent": 41, "third": null, "third_percent": 0, "fourth": null, "fourth_percent": 0}, "nominal_atomic_percent": {"Ge": 41.0, "Te": 59.0}, "method": "One cell of this glass, which learned potentials quenched from the melt and DFT then relaxed. One cell's values scatter about the glass's. The melts were cooled under a load, which was chosen to bring six trial glasses near their measured densities. So fast a quench leaves more disorder than a real glass has, and the composition may really crystallise or unmix. VASP then calculated the cells in r²SCAN+rVV10 at one k-point, without spin. A learned potential proposes how the ions follow a strain or a field, and directions in which it slides are pinned. That can leave one cell's modulus a fifth too high. The moduli are Voigt's averages, an upper bound. Neighbours are counted within 0.4 Å of the sum of their covalent radii but not across four-membered rings, and their means are over the atoms. The mean bond length averages each kind of bond's median. The formation energy is from the elements' crystals and molecules, with no correction. The electrons' responses are plain r²SCAN's. The spectrum is of independent electrons on a finer mesh, with the empty bands raised by HSE06's shift. Tauc's line is fitted where α is 100,000 to 400,000 per cm. The index is at 1550 nm, from that spectrum alone. The index leaves out the defects' absorption, below the Tauc gap or under 0.25 eV in r²SCAN. A nearly gapless cell's index can be a fifth from the others'.", "check_against_measurements": {"summary": "Against measurements on chalcogenide films and glasses, this method's mean error, and its root-mean-square error in a change, were: density 3% low and 4% (32 cases, and 1 with no value); Young's modulus 14% low and 20% (32 cases); index 7% high and 11% (18 cases); dielectric constant κ 4% high and 24% (8 cases, and 2 with no value); Tauc gap 22% low and 29% (27 cases). Over amorphous materials of all sorts, they were 1% high and 2% for 50 bond lengths, and 1% high and 13% for 53 coordination numbers. Between like materials the Tauc gap did no better than predicting no change. There were too few cases to judge dielectric constant κ. No formation energy or thermal conductivity was compared.", "properties": {"density": {"bar": "met", "least_change_taken_as_resolved": "10%"}, "Young's modulus": {"bar": "missed, with an error in a change of 20%, against a bar of 13% and 44% for predicting no change", "least_change_taken_as_resolved": "22%"}, "refractive index": {"bar": "missed, with an error in a change of 11%, against a bar of 3.5% and 22% for predicting no change", "least_change_taken_as_resolved": "13%"}, "mean bond length": {"bar": "missed, with an error in a change of 2.7% among films, against a bar of 2% and 22% for predicting no change", "least_change_taken_as_resolved": "4%"}, "mean coordination number": {"bar": "missed, with an error in a change of 13% (15% among films), against a bar of 10% and 69% for predicting no change", "least_change_taken_as_resolved": "17%"}}, "failed": {"Tauc gap, between like materials": "an error in a change of 29%, against a bar of 9% and 24% for predicting no change"}}, "atoms_in_the_cell": {"Ge": 41, "Te": 59}, "density_g_per_cm3": 5.53, "youngs_modulus_gpa": 27.387, "mean_coordination": 2.82, "mean_bond_length_angstrom": 2.704, "formation_energy_ev_per_atom": 0.055, "refractive_index": 4.851, "tauc_gap_ev": 0.386, "bulk_modulus_gpa": 21.323, "shear_modulus_gpa": 10.649, "electronic_dielectric_constant": 17.704, "hse06_gap_between_levels_at_gamma_ev": 0.638, "failures": [], "structure_from_the_learned_potential": {"cubic_cell_side_angstrom": 14.603, "positions_angstrom": {"Ge": [[11.005, 3.259, 10.698], [1.367, 11.583, 8.312], [6.724, 14.173, 6.992], [14.322, 5.415, 9.471], [2.447, 11.82, 0.398], [8.76, 6.108, 4.455], [0.745, 7.899, 14.59], [10.999, 8.649, 5.981], [7.967, 8.922, 11.983], [11.58, 7.517, 8.333], [7.355, 7.892, 8.733], [7.217, 9.104, 3.131], [4.206, 9.778, 10.802], [10.389, 12.744, 4.62], [3.309, 11.553, 2.922], [10.594, 1.936, 3.544], [4.133, 3.164, 7.838], [2.004, 7.825, 4.52], [7.155, 14.468, 3.4], [10.228, 5.671, 11.098], [9.825, 0.645, 14.133], [13.697, 10.131, 4.068], [11.655, 9.651, 12.233], [1.912, 4.421, 0.511], [7.217, 11.549, 0.446], [5.067, 5.795, 3.297], [1.147, 1.182, 7.436], [13.097, 3.121, 14.165], [5.441, 3.893, 14.218], [0.809, 10.456, 11.801], [8.888, 12.578, 10.958], [12.621, 13.122, 11.19], [13.416, 14.143, 5.57], [9.512, 1.391, 9.813], [2.882, 0.928, 13.816], [12.074, 3.618, 6.848], [2.663, 0.083, 5.902], [11.378, 0.584, 1.588], [9.359, 3.136, 0.135], [2.217, 5.817, 10.133], [5.482, 6.873, 6.995]], "Te": [[10.286, 0.558, 5.755], [4.6, 8.322, 4.835], [5.797, 10.206, 8.394], [8.009, 2.035, 7.682], [7.841, 0.486, 11.571], [13.324, 9.676, 14.579], [10.808, 12.208, 13.061], [3.757, 12.623, 7.038], [3.925, 6.01, 0.016], [14.35, 13.819, 8.279], [9.558, 8.276, 13.985], [11.686, 11.246, 6.338], [14.603, 12.49, 13.871], [2.227, 2.363, 9.459], [4.463, 1.902, 5.487], [13.407, 2.925, 9.649], [7.38, 6.658, 2.079], [12.723, 6.745, 11.115], [1.641, 5.224, 4.36], [10.812, 13.837, 9.099], [11.698, 4.207, 4.126], [9.261, 10.19, 1.504], [13.188, 10.737, 10.004], [7.744, 4.584, 13.242], [4.549, 13.991, 3.13], [1.984, 8.508, 9.754], [2.826, 9.565, 13.618], [12.04, 12.886, 2.599], [11.945, 8.096, 3.591], [13.494, 5.964, 7.001], [14.204, 2.288, 5.623], [13.796, 1.565, 1.515], [1.094, 13.675, 4.113], [4.382, 2.433, 12.346], [1.251, 9.116, 2.382], [3.096, 5.608, 7.492], [4.188, 13.32, 13.758], [6.261, 3.539, 9.329], [6.729, 11.219, 12.447], [6.165, 7.226, 11.228], [7.948, 12.005, 4.169], [11.322, 4.925, 0.089], [7.972, 12.021, 8.254], [0.578, 4.101, 12.915], [6.496, 4.859, 5.54], [11.879, 1.48, 12.521], [0.7, 0.401, 12.583], [0.597, 9.211, 6.176], [8.353, 8.578, 5.741], [0.108, 5.419, 2.086], [8.466, 3.312, 2.663], [2.575, 12.147, 10.667], [4.956, 14.262, 8.98], [7.448, 14.129, 0.733], [2.667, 2.123, 1.624], [9.617, 9.373, 10.03], [5.602, 2.779, 1.999], [5.216, 10.144, 1.431], [9.726, 5.551, 8.406]]}}, "structure_relaxed_by_dft": {"cubic_cell_side_angstrom": 14.667, "positions_angstrom": {"Ge": [[11.026, 3.171, 10.795], [1.668, 11.426, 8.026], [6.111, 14.119, 7.531], [14.474, 5.252, 9.668], [2.496, 11.875, 0.283], [8.702, 6.307, 4.598], [0.44, 8.013, 14.656], [10.997, 8.557, 5.956], [7.951, 8.9, 12.129], [11.885, 7.576, 8.313], [7.497, 7.851, 8.711], [6.887, 9.295, 3.119], [4.332, 9.633, 10.863], [10.414, 12.779, 4.645], [3.316, 11.448, 2.77], [10.605, 2.089, 3.815], [4.273, 3.003, 7.843], [1.868, 7.89, 4.493], [7.316, 0.007, 3.044], [10.359, 5.712, 11.081], [9.957, 1.298, 0.118], [13.453, 10.168, 3.985], [11.58, 9.729, 12.554], [1.824, 4.497, 0.55], [6.653, 11.711, 0.456], [4.981, 5.944, 3.446], [1.318, 0.898, 7.323], [13.14, 3.09, 14.292], [5.449, 4.155, 14.337], [0.93, 11.201, 11.792], [8.969, 12.305, 10.779], [12.646, 13.165, 11.212], [13.614, 14.236, 5.362], [9.622, 1.282, 9.755], [3.046, 1.02, 13.827], [12.237, 3.586, 7.04], [2.844, 14.575, 5.696], [11.515, 0.76, 1.947], [9.392, 3.675, 0.419], [2.39, 5.739, 10.238], [5.339, 6.846, 7.188]], "Te": [[10.375, 0.517, 5.892], [4.417, 8.374, 5.037], [5.756, 10.034, 8.403], [8.151, 2.009, 7.666], [7.893, 0.251, 11.52], [13.227, 9.919, 0.135], [10.806, 12.306, 13.037], [3.915, 12.406, 6.665], [3.784, 6.173, 0.091], [14.528, 13.556, 7.989], [9.522, 8.414, 14.211], [11.715, 11.198, 6.315], [0.057, 12.795, 13.819], [2.543, 1.798, 9.42], [4.575, 1.881, 5.454], [13.465, 2.753, 9.869], [7.313, 6.822, 2.199], [12.876, 6.694, 11.19], [1.669, 5.251, 4.312], [10.88, 13.721, 9.038], [11.862, 4.25, 4.328], [8.893, 10.439, 1.492], [13.494, 10.638, 10.329], [7.787, 4.907, 13.394], [4.778, 13.885, 2.829], [2.186, 8.34, 9.606], [2.423, 9.649, 13.361], [11.915, 12.923, 2.487], [11.72, 8.114, 3.465], [13.745, 5.886, 7.165], [14.425, 2.276, 5.737], [13.972, 1.441, 1.505], [1.177, 13.821, 3.82], [4.648, 2.55, 12.439], [1.133, 9.252, 2.348], [3.063, 5.343, 7.585], [4.242, 13.392, 13.65], [6.422, 3.677, 9.217], [6.743, 11.215, 12.443], [6.146, 7.182, 11.388], [7.927, 12.228, 4.091], [11.543, 5.134, 0.103], [7.747, 11.979, 8.093], [0.544, 4.059, 12.98], [6.481, 4.982, 5.621], [11.696, 1.369, 12.78], [0.814, 0.547, 12.56], [0.292, 9.222, 6.093], [8.319, 8.741, 5.892], [14.64, 5.421, 2.151], [8.476, 3.499, 2.906], [2.86, 12.245, 10.375], [5.479, 14.603, 10.157], [7.95, 14.331, 0.392], [2.755, 2.192, 1.619], [9.62, 9.274, 10.117], [5.583, 2.927, 1.999], [4.87, 9.736, 1.197], [9.993, 5.618, 8.369]]}}, "run_times": ["melt and quench on a learned NEP in LAMMPS, and an anneal on PET-MAD-S 1.6, 6 runs (100 atoms): 1,029 to 1,489 s each on 4 vCPUs (AMD EPYC).", "r²SCAN+rVV10 relaxation in VASP, 5 runs (100 atoms): 427 to 947 s each on 16 vCPUs (AMD EPYC).", "r²SCAN response to a field in VASP, 2 runs (100 atoms): 2,420 to 4,039 s each on 16 vCPUs (AMD EPYC, Intel Xeon).", "r²SCAN+rVV10 force constants in VASP, 2 runs (100 atoms): 514 to 825 s each on 16 vCPUs (AMD EPYC).", "r²SCAN+rVV10 elastic constants in VASP, 5 runs (100 atoms): 837 to 1,385 s each on 16 vCPUs (AMD EPYC, Intel Xeon).", "HSE06 levels in VASP, 3 runs (100 atoms): 156 to 191 s each on 16 vCPUs (AMD EPYC, Intel Xeon).", "r²SCAN optical spectrum in VASP, 3 runs (100 atoms): 464 to 550 s each on 16 vCPUs (AMD EPYC, Intel Xeon).", "r²SCAN response to a field in VASP, with no result: 56 s on 16 vCPUs (Intel Xeon)."]}